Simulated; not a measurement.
{"formula": "Fr2KCrF6", "space_group": "Fm-3m", "property": "Bader charges", "method": {"name": "r²SCAN+U (U = 1 eV on Cr), with Bader's analysis of the density", "program": "our DFT code", "known_error": "In our tests on over 100 crystals, our DFT code's and VASP's mean charges of an element differed by 0.01 e in the median, and by about 0.3 e at most, in perchlorates, where our DFT code's match a calculation with all the electrons."}, "notes": ["A Bader charge is not an oxidation state: in a salt it's usually smaller, and in an alloy it also counts how the atoms share the space.", "Our own script averages the atoms' charges, and gives any maximum of the density on a bond between two like atoms of a non-metal or metalloid to those atoms.", "The values leave out spin–orbit coupling.", "The remaining notes are on the crystal's structure and ground state.", "Nearly all the compounds of Fr from which the hull is built are copies of like elements' compounds, so a missing competing phase is likelier than usual.", "In our tests on five chlorides and bromides, the gap in r²SCAN with a U was up to 1.5 eV too narrow. We have tested no fluoride, whose gap may be several eV too narrow.", "r²SCAN+U can choose the wrong magnetic order, or give one to a crystal that really has none."], "caution": "The crystal's structure or ground state is in some doubt; see the notes after the results.", "structure": {"cell": {"a": 9.098}, "sites": [["Fr", "8c", 0.25, 0.25, 0.25], ["K", "4a", 0, 0, 0], ["Cr", "4b", 0.5, 0.5, 0.5], ["F", "24e", 0.2881, 0, 0]], "relaxed_in": "r²SCAN+U (U = 1 eV on Cr)", "starting_structure": "a guess, made by putting other elements into another crystal's structure, with its cell estimated from like compounds, by learned potentials and a fit to DFT's volumes"}, "values": {"mean_charges_e": {"Fr": 0.94, "K": 0.89, "Cr": 2.05, "F": -0.8}, "mean_basin_volumes_Å3": {"Fr": 36.6, "K": 18.3, "Cr": 7.5, "F": 14.9}}, "ground_state": {"method": "r²SCAN+U", "program": "our DFT code", "energy_above_hull_meV_per_atom": 0, "magnetic_order": "ferromagnetic", "kind_of_order_is_decided_in_this_method": false}, "notes_on_the_results": {"notes": ["The remaining notes are on the crystal's structure and ground state.", "The magnetic order is undecided, since the lowest states are too close to rank with confidence."]}, "run_times": {"this_property": ["Our DFT code, r²SCAN+U single point with Bader charges (10 atoms, 6×6×6 k-mesh, spin-polarised): 15 s on 4 vCPUs (AMD EPYC)."]}}